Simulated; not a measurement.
{"material": "amorphous Zr₇₅Mo₂₅", "family": "amorphous metals", "design": {"base": "Zr", "second": "Mo", "second_percent": 25, "third": null, "third_percent": 0, "fourth": null, "fourth_percent": 0}, "nominal_atomic_percent": {"Mo": 25.0, "Zr": 75.0}, "method": "One cell of this glass, which learned potentials quenched from the melt and DFT then relaxed. One cell's values scatter about the glass's. So fast a quench leaves more disorder than a real glass has, and the composition may really crystallise or unmix. VASP then calculated the cells in r²SCAN at one k-point, without spin. A cell counts as relaxed if no force is over 0.15 eV/Å. For the moduli, our DFT code relaxed the atoms of this cell further, to a tolerance of 0.01 eV/Å, in r²SCAN at one k-point, at VASP's volume and with spin treated as in VASP. No atom moved by more than 0.07 Å. Our DFT code then relaxed the atoms again under each of six strains, at ±1%. A cell gives no moduli if an atom then moves by over 0.15 Å. One k-point is coarse for a metal, so a finer mesh could move the moduli either way. The moduli are Voigt's averages, an upper bound. Neighbours are counted within the mean of their solid-angle shells, and their means are over the atoms. The mean bond length averages each kind of bond's median. The formation energy is from the elements' crystals and molecules, whose runs had their own cutoff and k-meshes, with no correction.", "check_against_measurements": {"summary": "Against measurements on amorphous metals, this method's mean error, and its root-mean-square error in a change, were: density 3% high and 9% (31 cases); Young's modulus 9% low and 17% (58 cases, and 2 with no value). Over amorphous materials of all sorts, they were 1% high and 2% for 50 bond lengths, and 1% high and 13% for 53 coordination numbers. No formation energy or thermal conductivity was compared. Magnetisations were compared almost only for alloys rich in Fe, Co and Ni. The spins start parallel, so a dilute alloy can keep a moment here and really be no ferromagnet, as Co₄₅Y₅₅ did, with 0.12 T. Moduli for which DFT relaxed the atoms under strain, as here, weren't compared with measurements. In those that were, a learned potential proposed how the atoms shift, which relaxes them less fully, and so gives stiffer values. So this record's method is probably further below measured moduli, on average, than that comparison shows.", "properties": {"density": {"bar": "missed, with an error in a change of 9%, against a bar of 5.5% and 80% for predicting no change", "least_change_taken_as_resolved": "10%"}, "Young's modulus": {"bar": "unchecked", "least_change_taken_as_resolved": "22%"}}}, "atoms_in_the_cell": {"Mo": 25, "Zr": 75}, "density_g_per_cm3": 7.205, "youngs_modulus_gpa": 53.893, "mean_coordination": 12.64, "mean_bond_length_angstrom": 3.142, "formation_energy_ev_per_atom": 0.139, "bulk_modulus_gpa": 106.826, "shear_modulus_gpa": 19.031, "failures": [], "structure_from_the_learned_potential": {"cubic_cell_side_angstrom": 12.872, "positions_angstrom": {"Mo": [[11.346, 6.346, 11.993], [9.452, 8.121, 5.887], [6.217, 1.042, 2.762], [3.705, 7.73, 12.647], [7.356, 10.075, 11.14], [11.634, 6.341, 4.419], [6.419, 1.041, 7.591], [6.313, 5.493, 3.017], [4.141, 2.367, 0.566], [5.843, 7.696, 3.969], [2.904, 11.236, 4.708], [0.66, 2.206, 8.491], [4.904, 6.447, 8.158], [10.286, 7.02, 1.342], [1.359, 5.747, 4.978], [2.859, 11.387, 9.466], [8.245, 3.883, 7.862], [10.842, 11.917, 3.429], [1.002, 0.142, 9.993], [6.935, 3.608, 12.087], [1.746, 8.608, 1.134], [6.976, 3.316, 1.904], [2.348, 9.962, 6.838], [7.44, 9.536, 5.848], [6.489, 10.993, 0.707]], "Zr": [[1.117, 11.153, 12.009], [12.865, 6.344, 2.169], [8.436, 12.493, 1.817], [3.493, 0.387, 11.641], [12.724, 4.816, 6.948], [5.5, 3.583, 7.455], [7.046, 8.686, 8.395], [4.227, 9.118, 9.184], [3.5, 5.946, 10.292], [9.747, 4.413, 10.879], [8.862, 12.348, 11.418], [11.322, 12.763, 8.481], [3.751, 9.49, 2.463], [8.399, 9.922, 3.424], [10.884, 2.934, 8.542], [4.971, 3.007, 10.552], [4.796, 5.065, 0.362], [1.136, 0.983, 0.49], [9.864, 4.512, 5.651], [9.853, 4.419, 2.502], [1.768, 8.568, 10.744], [11.366, 9.074, 3.29], [9.106, 9.562, 0.49], [11.154, 10.625, 10.783], [5.76, 12.0, 10.048], [3.31, 6.442, 2.682], [1.488, 0.897, 3.738], [12.196, 8.757, 0.075], [9.025, 1.518, 6.779], [9.454, 1.721, 3.779], [8.089, 11.806, 8.254], [10.005, 9.431, 8.266], [12.136, 8.086, 6.438], [7.5, 12.63, 5.064], [2.055, 7.192, 7.586], [7.058, 3.256, 4.81], [9.183, 2.274, 0.268], [4.568, 0.972, 5.239], [7.093, 6.276, 6.322], [9.194, 7.784, 10.941], [6.015, 7.634, 11.291], [8.089, 5.733, 0.343], [11.646, 1.364, 2.121], [11.671, 1.344, 11.249], [5.65, 11.002, 3.786], [4.245, 10.325, 12.266], [3.843, 12.742, 1.941], [12.1, 3.863, 0.173], [7.097, 5.388, 9.694], [7.917, 1.968, 9.866], [0.951, 11.058, 2.314], [1.787, 12.85, 6.892], [5.063, 11.429, 7.06], [11.297, 11.793, 0.62], [0.052, 11.153, 5.259], [1.881, 3.658, 1.748], [4.472, 8.586, 5.91], [9.905, 6.212, 8.248], [12.053, 1.451, 5.86], [2.131, 3.01, 5.622], [1.446, 5.998, 12.548], [12.079, 7.725, 9.626], [2.642, 4.159, 8.223], [12.482, 3.682, 3.898], [6.341, 0.85, 12.729], [8.712, 6.938, 3.631], [4.213, 5.478, 5.463], [6.303, 8.175, 1.376], [0.06, 4.819, 9.972], [1.957, 2.991, 11.256], [1.482, 8.412, 4.347], [4.353, 3.241, 3.182], [0.333, 10.328, 8.492], [3.72, 1.175, 8.591], [10.081, 11.205, 5.832]]}}, "structure_relaxed_by_dft": {"cubic_cell_side_angstrom": 12.866, "positions_angstrom": {"Mo": [[11.456, 6.419, 11.957], [9.416, 7.989, 5.745], [6.267, 1.032, 2.773], [3.706, 7.717, 12.655], [7.192, 9.968, 11.125], [11.245, 6.366, 4.619], [6.456, 1.178, 7.59], [6.4, 5.479, 3.093], [4.074, 2.498, 0.449], [6.004, 7.767, 4.004], [2.923, 11.25, 4.786], [0.615, 2.171, 8.446], [4.835, 6.442, 8.08], [10.378, 6.905, 1.289], [1.565, 5.417, 4.709], [2.876, 11.38, 9.547], [8.226, 3.832, 7.902], [10.912, 11.842, 3.407], [1.027, 0.133, 10.001], [6.894, 3.759, 11.972], [1.788, 8.625, 1.128], [6.962, 3.328, 1.83], [2.362, 9.809, 6.96], [7.486, 9.713, 5.993], [6.578, 11.023, 0.678]], "Zr": [[1.194, 11.129, 12.09], [0.055, 6.348, 2.271], [8.495, 12.482, 1.803], [3.482, 0.435, 11.687], [12.685, 4.811, 6.785], [5.42, 3.61, 7.372], [7.075, 8.665, 8.396], [4.365, 9.216, 9.213], [3.573, 5.68, 10.279], [9.742, 4.604, 10.782], [8.782, 12.184, 11.493], [11.235, 12.792, 8.619], [3.725, 9.505, 2.53], [8.29, 10.019, 3.519], [10.877, 3.052, 8.636], [5.06, 2.79, 10.447], [4.817, 5.122, 0.379], [1.038, 1.084, 0.46], [9.708, 4.399, 5.546], [9.764, 4.345, 2.484], [1.872, 8.483, 10.684], [11.343, 9.029, 3.364], [9.162, 9.514, 0.667], [11.182, 10.597, 10.856], [5.777, 12.151, 10.126], [3.369, 6.491, 2.646], [0.924, 0.675, 3.73], [12.255, 8.741, 0.136], [9.071, 1.529, 6.805], [9.561, 1.585, 3.831], [8.086, 11.75, 8.294], [10.042, 9.406, 8.272], [12.25, 8.11, 6.53], [7.479, 12.612, 5.212], [2.079, 7.087, 7.643], [7.072, 3.083, 4.84], [9.108, 2.284, 0.209], [4.574, 0.968, 5.219], [7.104, 6.237, 6.253], [9.168, 7.847, 10.961], [5.99, 7.51, 11.228], [8.077, 5.75, 0.333], [11.472, 1.646, 1.783], [11.573, 1.376, 11.281], [5.557, 11.179, 3.666], [4.294, 10.346, 12.313], [3.612, 0.151, 2.115], [12.079, 4.004, 0.156], [7.111, 5.436, 9.538], [8.154, 1.874, 10.031], [0.926, 10.977, 2.41], [1.812, 12.779, 6.84], [5.091, 11.439, 7.046], [11.34, 11.785, 0.664], [0.066, 10.96, 5.349], [1.858, 3.604, 1.874], [4.548, 8.613, 5.936], [9.984, 6.253, 8.063], [12.055, 1.423, 5.988], [2.14, 2.854, 5.432], [1.573, 5.927, 12.543], [12.069, 7.833, 9.659], [2.54, 4.036, 8.06], [12.381, 3.687, 3.833], [6.318, 0.919, 12.811], [8.677, 7.03, 3.361], [4.185, 5.535, 5.417], [6.21, 8.257, 1.287], [0.135, 4.996, 9.843], [1.896, 2.926, 11.087], [1.551, 8.283, 4.457], [4.461, 3.376, 3.151], [0.258, 10.443, 8.511], [3.691, 1.142, 8.55], [10.135, 11.23, 5.921]]}}, "run_times": ["tight r²SCAN relaxation in our DFT code, 6 runs (100 atoms): 58 to 169 s each on 16 vCPUs (AMD EPYC, Intel Xeon).", "r²SCAN relaxations in our DFT code at a strain of each sign, 27 runs (100 atoms): 96 to 305 s each on 16 vCPUs (AMD EPYC, Intel Xeon)."]}